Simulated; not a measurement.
{"formula": "AgCuAl2Te4", "space_group": "I-42m", "property": "point defect", "of": {"defect": "Cu vacancy"}, "method": {"name": "HSE06 supercell at one k-point, with the atoms held where r²SCAN+rVV10 left them after a search in PBEsol, and corrected for its size", "program": "VASP 6.6.1, with our DFT code for the band gap and the permittivities, and pydefect 0.10.1 for the correction"}, "notes": ["Charges from +1 to −1 were calculated, in a supercell of 48 atoms whose images lie 11.4 Å apart. There, at one mean-value k-point, away from Γ, VASP relaxed six defect structures with PBEsol, and then, with r²SCAN+rVV10, the best at each charge that the defect held. A relaxation stops, often at its first step in the second functional, once it is predicted to gain under 4 meV more in the first or 8 meV in the second, and that gain is counted. One that runs out of steps may have up to 50 meV left. The size correction (after Kumagai and Oba) uses a static permittivity of 9.5 to 10.0 by axis.", "A shallow level's depth isn't the hybrid's own, since the model takes its mass and permittivity from the study in r²SCAN.", "The remaining notes are on the crystal's structure and ground state.", "r²SCAN+rVV10 puts Cu's and Ag's filled d levels too high, so such a compound's gap is typically 0.6 to 1.1 eV too narrow, and can close.", "With spin–orbit coupling a gap in r²SCAN+rVV10 is usually too narrow, so it needn't be nearer the real one than the gap without."], "caution": "Some of these results are doubtful; see the notes after them.", "values": {"host_band_gap_eV": 1.49, "stable_charges": [0, -1], "transition_levels": [{"charges": "0/-1", "above_valence_band_eV": 0.07, "below_conduction_band_eV": 1.42, "kind": "shallow acceptor"}]}, "structure": {"cell": {"a": 6.072, "c": 12.382}, "sites": [["Ag", "2a", 0, 0, 0], ["Cu", "2b", 0, 0, 0.5], ["Al", "4d", 0, 0.5, 0.25], ["Te", "8i", 0.2368, 0.2368, 0.3747]], "relaxed_in": "r²SCAN+rVV10", "starting_structure": "a calculated one from the Alexandria database"}, "ground_state": {"method": "r²SCAN+rVV10", "program": "our DFT code", "energy_above_hull_meV_per_atom": 22, "magnetic_order": "none"}, "notes_on_the_results": {"notes": ["VASP then ran HSE06 on two of the defect's structures and on the perfect cell, with the atoms held. Those are the states that were stable in r²SCAN or might become so, and the hybrid hasn't tested any other charge. The valence-band top is the perfect cell's highest level, moved by r²SCAN's step from its k-point to the true top, and the gap of 1.5 eV is HSE06's by our DFT code. These values leave out spin–orbit coupling, which narrows the ground state's gap by 0.17 eV.", "As the Fermi level rises through the gap, the defect's charge goes from 0 to −1. (0/−1) is shallow: no deeper state of its hole was found, and a hydrogen-like model with a calculated band mass of 0.5 free-electron masses binds it by roughly 0.069 eV. No positive state was found to be stable in the gap.", "Counting from the valence-band top, the study from r²SCAN+rVV10's energies, in the same gap, has (0/−1) shallow, about 0.069 eV from the valence-band top by a hydrogen-like model.", "At a charge of −1, its 4 nearest Te (at first 2.56 Å away) move about 0.1 Å inwards.", "In HSE06 some of the charge is in a band at a charge of 0, so that state is left out.", "These further numbers aren't settled. A state at a charge of 0 isn't counted, since some of the charge is in a band. If it is counted, then by HSE06's own states, at 0 and −1, (0/−1) lies 0.01 eV above the valence-band top. The energy of so spread a hole depends on the cell. At its one k-point, the perfect crystal's highest filled level lies 0.26 eV below the valence-band top, and the hole gains up to 0.10 eV by exchange with itself."], "on_the_method": {"known_error": "This sort of defect wasn't checked systematically, but donors' levels deeper than 0.1 eV were 0.3 eV from measured ones on average, and anion vacancies' 0.5 eV."}}, "run_times": {"this_property": ["Our DFT code, r²SCAN single point, 2 runs (8 atoms): 7 s (36 k-points) and 14 s (200 k-points) on 4 vCPUs (AMD EPYC).", "Our DFT code, r²SCAN single point with band energies, 2 runs (8 atoms, 36 k-points): 10 s (bands at 14 k-points) and 15 s (bands at 49 k-points) on 4 vCPUs (AMD EPYC).", "Our DFT code, HSE06 single point with band energies (8 atoms, 75 k-points, bands at 3 k-points): 83 s on 16 vCPUs (AMD EPYC).", "Our DFT code, r²SCAN single point with band energies (8 atoms, 75 k-points, bands at 4 k-points): 8 s on 4 vCPUs (AMD EPYC).", "Our DFT code, r²SCAN DFPT Γ-point phonons, permittivity and Born charges with their ground state (8 atoms, 5×5×5 k-mesh, 9×9×9 k-mesh for the density and further k-points of its own for the field's response): 2.0 min on 16 vCPUs (AMD EPYC).", "pydefect, finite-size charge corrections, 6 runs: 2 to 3 s each on 4 vCPUs (AMD EPYC), summing to 13 s.", "Its runs, timed or not, include those on the perfect crystal, and the semilocal search for the defect's structures."]}}